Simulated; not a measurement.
{"formula": "Li2HgGeF8", "space_group": "C2/m", "property": "orbital make-up of the electronic states", "method": {"name": "r²SCAN, with Löwdin's projections of the states", "program": "our DFT code", "known_error": "In our tests on 61 crystals, our DFT code and VASP agreed within 0.05 eV on a centre and 1 point on a share nine times in ten, but another choice of orbitals often changes a share by 10 to 60% of itself, and typically moves a centre by 0.1 eV, or by 0.3 for an early metal's d and 0.7 for a metal's p."}, "notes": ["Our DFT code projects the states on free atoms' orbitals, made orthogonal by Löwdin's method, and our own script averages over energy, so counts and shares are approximate.", "A shell's centre is the mean energy of the middle 80% of its filled states, over all its element's atoms, and its marks are the means around their 10% and 90% points. Its count includes its share of the bonds, so a formally empty shell has one too.", "What a shell has below the lowest energy that is counted, as in the 2s bands of N, O and F, is left out, so its count can be short.", "Energies are from the valence-band top, and states are counted down to −12 eV, or −17 for Hg 5d and Ge 4s. A shell may have gaps between its marks, so its centre is a mean and needn't be a level. Weight in a distant band can pull a mark far out, and the centre too.", "The shares of the highest filled and the lowest empty state are means over any states that are degenerate with them. Those within 0.3 eV can differ, since a flatter band nearby can outweigh that state.", "These states are calculated without spin–orbit coupling, which would split Hg 5d.", "The remaining notes are on the crystal's structure and ground state.", "The gap of a halide in r²SCAN is typically 25 to 35% too narrow, by our tests."], "caution": "Some of these results are doubtful; see the notes after them.", "structure": {"cell": {"a": 6.584, "b": 6.354, "c": 6.864, "beta": 94.48}, "sites": [["Li", "4i", 0.4773, 0, 0.7525], ["Hg", "2a", 0, 0, 0], ["Ge", "2c", 0, 0, 0.5], ["F", "4i", 0.2706, 0, 0.5117], ["F", "4i", 0.3135, 0, -0.0017], ["F", "8j", 0.0082, 0.2004, 0.6898]], "relaxed_in": "r²SCAN", "starting_structure": "a calculated one from the Alexandria database"}, "values": {"filled_shells": {"Hg 5d": {"electrons_per_atom": 9.8, "centre_eV": -3.91, "lower_mark_eV": -5.4, "upper_mark_eV": -1.1}, "Ge 4s": {"electrons_per_atom": 0.5, "centre_eV": -7.84, "lower_mark_eV": -7.9, "upper_mark_eV": -7.8}, "Ge 4p": {"electrons_per_atom": 0.7, "centre_eV": -5.09, "lower_mark_eV": -5.5, "upper_mark_eV": -3.5}, "F 2p": {"electrons_per_atom": 5.7, "centre_eV": -2.81, "lower_mark_eV": -5.3, "upper_mark_eV": -1.4}}, "shares_within_0.3_eV_of_the_valence_band_top_percent": {"F 2p": 58, "Hg 5d": 32, "the rest": 10}, "shares_within_0.3_eV_of_the_conduction_band_bottom_percent": {"F 2p": 18, "Hg 5d": 4, "Ge 4s": 2, "the rest": 76}, "shares_of_the_highest_filled_state_percent": {"F 2p": 60, "Hg 5d": 31, "the rest": 9}, "shares_of_the_lowest_empty_state_percent": {"F 2p": 16, "Hg 5d": 5, "Ge 4s": 2, "the rest": 77}}, "ground_state": {"method": "r²SCAN", "program": "our DFT code", "energy_above_hull_meV_per_atom": 49, "magnetic_order": "none"}, "notes_on_the_results": {"notes": ["The rest of the states lies in shells that aren't named, such as most elements' outer s, or in no orbital, as between the atoms. At the conduction-band bottom it is so large that the named shells are a poor description. Most metals' empty p shells aren't projected on, so their neighbours' counts and shares take in part of that weight."]}, "run_times": {"this_property": ["Our DFT code, r²SCAN single point with density of states (12 atoms, 144 k-points, 1,152-point k-mesh for the density of states): 26 s on 16 vCPUs (Intel Xeon)."]}}